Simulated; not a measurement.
{"film": "amorphous Ga–Zn oxide (Ga:Zn = 1:1)", "defect": "an added water molecule", "series": "Water molecules in amorphous Ga–Zn oxide (Ga:Zn = 1:1), from site to site", "method": "Plane-wave PAW DFT in our DFT code, at the one k-point (¼, ¼, ¼) and at the film's own fixed lattice. r²SCAN found the structures, with the middle of a smooth cutoff at 330 eV in the searches and then at 540 eV. HSE06, DD-PBE0 and HISS are single points at those structures, at 510 eV. DD-PBE0 has 1/ε∞ = 0.306 of exact exchange, by the film's calculated ε∞, and HISS is a double range-separated hybrid. An even number of electrons was relaxed without spin, and then tested for a lower magnetic state in r²SCAN, but not in the hybrids. \"HSE06, relaxed\" is no single point, but has each structure converged again in HSE06. At each charge DFT relaxed starting structures about the site. Where a first round of those gave a form of the wanted sort, with an even number of electrons, a learned potential proposed more. The lowest form of that sort was taken, which needn't be the lowest in the cell. Where hops were searched, it then settled, step by step, into any lower minimum that it reaches with its charge kept, either over less than 0.2 eV or, if that minimum is no hop away, by a way no higher than its lowest hop. The film wasn't annealed about it. Only the neutral molecule was searched, whole or split into two hydroxyls. For those, each H in turn was also tried on every O within 6 Å of the chosen one, so they needn't be neighbours. The first starts lay within about 3.5 Å of the chosen O, and were followed wherever they relaxed to. No dispersion correction was added, which would lower a molecule's energy in the film. Its turning and rattling are treated as harmonic vibrations, which is crude in a wide void. A formation energy counts from the free molecule at rest. The edges are from a 2×2×2 mesh through Γ. Electrons that spread over more than a quarter of the atoms are the band's, and give no value. Atoms' charges and spins, lengths and harmonic wavenumbers are r²SCAN's, the last with all but the defect's own atoms held. A free energy adds the ideal gases, those atoms' modes and an O₂'s spin states, less the chosen O's three modes for each O of the film that those atoms include or replace, and no other change in the film's vibrations or edges. To see whether the glass itself had relaxed, each of r²SCAN's forms was undone and relaxed, which can miss a gain. A form one hop away wasn't, and may include one. It's the end of a hop that was recorded, and others may end lower. In, Ga and Zn count as bonded to O, F or N within 2.65, 2.35 and 2.5 Å, and to Cl within 0.35 more. Two anions are bonded within 2.1 Å, or 2.3 with Cl. A metal's count of O leaves out an added O₂. Its bond to O is broken or made if it passes that length by 0.15 Å on both sides. Coordinates are in Å from the middle of the defect's anions, or from the O that has most of a lone hole, as are a form's distances to the chosen site and to other forms. The film's change leaves out any atom that is added or taken out, with its bonds.", "film's_making": "The film is modelled by 8 cubic, periodic and stoichiometric cells of 162 atoms, with no surface and no hydrogen of their own. A learned potential cooled each from a melt, at 10 K/ps from 1,900 to 700 K, at no pressure. r²SCAN relaxed the cells to zero pressure, though a cube keeps a shear stress of about 1 GPa, and aged them: it put a vacancy (neutral, and +2) or a proton at each O, or a hydride beside each metal atom, relaxed, undid that and relaxed again, and kept any form that was over 0.04 eV lower with no O–O or metal–metal bond. A wider search can still find lower ones. A sputtered or ALD film isn't made so, and its structure may differ.", "known_errors": "At 30 sites of ten such defects in three compositions, r²SCAN's search was repeated with up to twice the starts and other random shakes. Of their 55 forms, 51 kept their energy within 0.05 eV. The other four differed by 0.3 to 0.5 eV (20 to 35% of r²SCAN's mean gap), two each way, so a search can miss a lower form. In cells four times as large, relaxed again in r²SCAN at the lower cutoff and with no new search, 55 formation energies moved by 0.13 eV, and 39 levels by 0.12 (root mean squares; both about 9% of that gap). Those of charged added O, of two holes and of two trapped electrons moved by up to 0.5. At the same structures, 16 r²SCAN levels differed in VASP by 0.04 eV, and 47 formation energies by 0.08 (root mean squares; 3 and 6% of that gap).", "lab_check": "No energy or level of this defect in an amorphous film was compared with a measurement, so those and their trends with composition are unchecked. In crystals, the enthalpies of making Zn(OH)₂, GaOOH and In(OH)₃ from their metals' oxides and water vapour were compared with measured ones, at 298 K and with r²SCAN's harmonic modes. HSE06's were 20% off (0.14 eV for each H₂O; a root mean square), within our bar of 0.2 eV, DD-PBE0's 19%, HISS's 18% and r²SCAN's 6%. HSE06's changes between metals were off by 97% of the measured changes (0.2 eV), which misses our bar of 50%, mostly as it binds GaOOH's water too weakly. The other hybrids' were about as far off, and r²SCAN's by 25%.", "cell": {"atoms": "Ga36 Zn36 O90", "side_Å": 12.64, "film's_density_g/cm³": 5.17}, "site": "cell 4, site 159, an O that was chosen beside its cell's widest void", "cell's_gap_eV": {"r²SCAN": 1.6, "HSE06": 2.83, "DD-PBE0": 4.1, "HISS": 3.76, "HSE06, relaxed": 2.86}, "charges": [{"charge": "0", "starting_structures": "171", "it_is": "two hydroxyls", "its_anions": [{"atom": "O", "its_metals_(and_how_many_O_each_has)": "Ga at 1.92 Å (5 O), Zn at 2.12 Å (4 O)", "Bader_charge_e": -1.31}, {"atom": "O", "its_metals_(and_how_many_O_each_has)": "Zn at 2.07 Å (4 O), Zn at 2.13 Å (4 O), Zn at 2.20 Å (5 O)", "Bader_charge_e": -1.28}], "hydrogen": [{"nearest_O_Å": 0.974, "next_O_Å": 2.0, "between_those_O_Å": 2.97, "nearest_O's_metals": "Zn at 2.07 Å (4 O), Zn at 2.13 Å (4 O), Zn at 2.20 Å (5 O)", "other_H_Å": 2.652, "Bader_charge_e": 0.59}, {"nearest_O_Å": 0.982, "next_O_Å": 1.85, "between_those_O_Å": 2.78, "nearest_O's_metals": "Ga at 1.92 Å (5 O), Zn at 2.12 Å (4 O)", "other_H_Å": 2.652, "Bader_charge_e": 0.61}], "from_the_chosen_site_Å": 2.5, "film's_change": {"furthest_move": "Zn by 1.09 Å", "move_over_0.5_Å": "8 Zn, 12 O and 2 Ga", "bonds_broken": "3 Ga–O and 13 Zn–O", "bonds_made": "3 Ga–O and 6 Zn–O"}, "atoms_within_3.5_Å_xyz": "H 0.28 0.60 1.03; O -0.29 -1.48 -0.61; O 0.29 1.48 0.62; H -1.10 -1.39 -0.07; Zn -1.18 1.67 -0.83; Ga 1.30 -1.84 0.40; O 0.36 -1.13 2.04; Zn 1.75 0.88 -1.43; O 2.41 -0.45 -0.15; O 0.07 1.18 -2.34; Zn -0.96 -0.58 -2.42; O -2.42 0.29 -1.44; O -2.47 -1.92 1.06; Zn 2.20 2.50 1.01", "its_own_atoms'_wavenumbers_cm⁻¹": [3555, 3384, 1084, 953, 845, 791, 488, 384, 353, 331, 238, 214], "formation_energy_eV": {"r²SCAN": -1.53, "HSE06": -1.22, "DD-PBE0": -1.3, "HISS": -1.5, "HSE06, relaxed": -1.22}, "to_add_for_a_free_energy_eV": {"against": "0.01 bar of H₂O"}, "lowest_form_of_the_other_sort": {"it_is": "a whole molecule", "its_anions": [{"atom": "O", "its_metals_(and_how_many_O_each_has)": "Zn at 2.06 Å (4 O)", "Bader_charge_e": -1.3}], "hydrogen": [{"nearest_O_Å": 1.015, "next_O_Å": 1.51, "between_those_O_Å": 2.52, "nearest_O's_metals": "Zn at 2.06 Å (4 O)", "other_H_Å": 1.622, "Bader_charge_e": 0.64}, {"nearest_O_Å": 0.988, "next_O_Å": 1.77, "between_those_O_Å": 2.71, "nearest_O's_metals": "Zn at 2.06 Å (4 O)", "other_H_Å": 1.622, "Bader_charge_e": 0.63}], "from_the_chosen_site_Å": 2.45, "film's_change": {"furthest_move": "Zn by 0.54 Å", "move_over_0.5_Å": "1 Zn", "bonds_broken": "1 Zn–O"}, "its_own_atoms'_wavenumbers_cm⁻¹": [3254, 2713, 1660, 1038, 902, 752, 404, 241, 156], "formation_energy_eV": {"r²SCAN": -0.82, "HSE06": -0.48, "DD-PBE0": -0.49, "HISS": -0.5, "HSE06, relaxed": -0.48}, "to_add_for_a_free_energy_eV": {"against": "0.01 bar of H₂O", "100 °C": 0.83}}}], "two_hydroxyls_over_the_whole_molecule_eV": {"r²SCAN": -0.71, "HSE06": -0.74, "DD-PBE0": -0.81, "HISS": -0.99, "HSE06, relaxed": -0.74}, "notes": ["At charge 0, the film doesn't go back once the defect is undone, but in r²SCAN stays 0.31 eV over where it began."], "note_on_the_runs": "A run of rough relaxations has up to four, with the time of all and the steps of the longest.", "run_times": ["rough r²SCAN relaxations of a search, in our DFT code, 47 runs (162 to 165 atoms): 69 to 3,242 s each on 4 vCPUs (AMD EPYC, Intel Xeon).", "relaxations with a learned potential, and not DFT (165 atoms): 7 s on one shared H100.", "r²SCAN relaxation and single point, in our DFT code, 3 runs (162 to 165 atoms): 164 to 281 s each on 8 vCPUs (AMD EPYC, Intel Xeon).", "single points in HSE06, DD-PBE0, HISS, with the search for lower states, in our DFT code, 2 runs (165 atoms): 37 to 39 s each on one H100.", "HSE06 relaxation and single point, in our DFT code, 2 runs (165 atoms): 22 s each on one H100.", "r²SCAN force constants by finite differences, in our DFT code, 3 runs (162 to 165 atoms): 321 to 1,210 s each on 8 vCPUs (AMD EPYC, Intel Xeon).", "the molecule H₂O in each method, with its modes, in our DFT code (3 atoms): 168 s on 8 vCPUs (AMD EPYC).", "rough r²SCAN relaxations of a search, in our DFT code (162 atoms): 8 s on one H200.", "r²SCAN relaxation and single point, in our DFT code (162 atoms): 13 s on one H200.", "single points in HSE06, DD-PBE0, HISS, with the search for lower states, in our DFT code (162 atoms): 40 s on one H200.", "HSE06 relaxation and single point, in our DFT code (162 atoms): 18 s on one H200.", "single points in r²SCAN, HSE06, DD-PBE0, HISS, with the search for lower states, in our DFT code (162 atoms): 104 s on one H200.", "single points in HSE06, with the search for lower states, in our DFT code (162 atoms): 31 s on one H200."]}